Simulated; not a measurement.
{"formula": "LaYPt4", "space_group": "F-43m", "property": "orbital make-up of the electronic states", "method": {"name": "r²SCAN, with Löwdin's projections of the states", "program": "our DFT code", "known_error": "In our tests on 61 crystals, our DFT code and VASP agreed within 0.05 eV on a centre and 1 point on a share nine times in ten, but another choice of orbitals often changes a share by 10 to 60% of itself, and typically moves a centre by 0.1 eV, or by 0.3 for an early metal's d and 0.7 for a metal's p."}, "notes": ["Our DFT code projects the states on free atoms' orbitals, made orthogonal by Löwdin's method, and our own script averages over energy, so counts and shares are approximate.", "A shell's centre is the mean energy of the middle 80% of its filled states, over all its element's atoms, and its marks are the means around their 10% and 90% points. Its count includes its share of the bonds, so a formally empty shell has one too.", "Energies are from the Fermi level, and states are counted down to −12 eV, or −17 for La 5d and Y 4d. A shell may have gaps between its marks, so its centre is a mean and needn't be a level. Weight in a distant band can pull a mark far out, and the centre too.", "Densities of states are of both spins, and are converged to about 5%, except beside narrow peaks and in dips. Those at the Fermi level are averaged over about 0.1 eV, so beside a steep edge they take in its tail.", "The rest of the states lies in shells that aren't named, such as most elements' outer s, or in no orbital, as between the atoms. Most metals' empty p shells aren't projected on, so their neighbours' counts and shares take in part of that weight.", "The d shells of La and Y are wide enough to take in part of the neighbours' states, so their weight in the filled states and at the Fermi level can be too high.", "The f shell of La is empty in the free atom, so its count is mixed in from other states, and its weight in the filled states and at the Fermi level depends much on the projection.", "These states are calculated without spin–orbit coupling, which would split Pt 5d."], "structure": {"cell": {"a": 7.739}, "sites": [["La", "4a", 0, 0, 0], ["Y", "4c", 0.25, 0.25, 0.25], ["Pt", "16e", 0.6245, 0.6245, 0.6245]], "relaxed_in": "r²SCAN", "starting_structure": "a calculated one from the Alexandria database"}, "values": {"filled_shells": {"La 5d": {"electrons_per_atom": 2.3, "centre_eV": -3.28, "lower_mark_eV": -5.9, "upper_mark_eV": -0.5}, "La 4f": {"electrons_per_atom": 0.2, "centre_eV": -2.49, "lower_mark_eV": -5.0, "upper_mark_eV": -0.3}, "Y 4d": {"electrons_per_atom": 1.9, "centre_eV": -3.18, "lower_mark_eV": -5.8, "upper_mark_eV": -0.4}, "Pt 5d": {"electrons_per_atom": 8.9, "centre_eV": -3.6, "lower_mark_eV": -5.6, "upper_mark_eV": -1.5}}, "states_at_the_fermi_level_per_eV_per_atom": 0.25, "mean_states_per_eV_per_atom_in_ranges_from_the_fermi_level": {"−1.5 to 0 eV": 0.53, "−0.3 to 0 eV": 0.45, "0 to 0.3 eV": 0.29, "0 to 1.5 eV": 0.73}, "shares_at_the_fermi_level_percent": {"Pt 5d": 33, "Y 4d": 20, "La 5d": 15, "La 4f": 4, "the rest": 27}, "states_at_the_fermi_level_per_eV_per_atom_of_its_element": {"La 5d": 0.23, "La 4f": 0.058, "Y 4d": 0.3, "Pt 5d": 0.12}}, "ground_state": {"method": "r²SCAN", "program": "our DFT code", "energy_above_hull_meV_per_atom": 41, "magnetic_order": "none"}, "notes_on_the_results": {"notes": ["Within 1.5 eV of the Fermi level the density of states, per eV and atom and averaged over about 0.1 eV, is highest (1.44) at +1.35 eV. Within 1.5 eV of the Fermi level it is lowest (0.23) at +0.05 eV."]}, "run_times": {"this_property": ["Our DFT code, r²SCAN single point with density of states (6 atoms, 8×8×8 k-mesh, 15×15×15 k-mesh for the density of states): 36 s on 4 vCPUs (AMD EPYC)."]}}